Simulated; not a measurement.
{"fragment": "N2", "formula": "N2", "covered_by": "(MeCp)*, 3 in the cell, or 1.9 a nm²", "abbreviations": {"MeCp": "methylcyclopentadienyl, C6H7"}, "face": "Rh(111)", "about": "Part of a network of reactions for the thermal atomic layer deposition of Rh on itself. The slab was cut from the crystal at rev-vdW-DF2's lattice (a = 3.811 Å), and is 6.6 Å thick, with its lowest 50% of atoms held. In rev-vdW-DF2's tests of this slab with Cl, CO and an adatom, a finer k-mesh than the energies' moved an energy of adsorption by up to 0.01 eV (0.6%), a wider cell (where the site was the same) by 0.04 eV (2.1%), and more held layers by 0.06 eV (3.0%), where the percentages are of those energies' mean size. The clean slab has no moment in rev-vdW-DF2, but r²SCAN+rVV10 has a magnetic state that is 3 meV an atom lower, which isn't used.", "method": "Plane-wave PAW DFT in our DFT code. rev-vdW-DF2 made the structures and vibrations, from starts that learned potentials proposed, and r²SCAN+rVV10, optB88-vdW and RPBE are single points on those structures. optB88-vdW is close kin to rev-vdW-DF2, so their agreement shows little. RPBE has no dispersion, so it binds large fragments too weakly, to the slab and to each other. A star marks what is adsorbed. Energies are electronic, with no zero-point energy unless they say so. PET-MAD ran with D3 dispersion. The slab is Rh100, with its lowest 50 atoms held, in a cell of 1.57 nm² by 25 Å, with a dipole correction. Its k-mesh is 2×2 shifted for structures and 3×3 for energies, which are extrapolated from a Gaussian smearing of 0.2 eV. Each energy had a search for lower electronic states. rev-vdW-DF2's also tested for a magnet, and the other methods have spin only where it found one. In a bond or a structure the slab's atoms are marked (s) and the layer's (l), and z is from the slab's highest atom under the layer alone. Atoms count as bonded within 1.22 times the sum of their covalent radii plus 0.1 Å, and hollows of different stacking aren't told apart. Wavenumbers are with the slab held still, so by the reduced mass the stretch of a bond to one of its atoms is too low, by up to about half where that atom is much the lighter. The layer is held still too, so the stretch of a heavy atom's bond to one of its light atoms can be several times too low. The layer's copies are spectators, and whatever the equation names is added to them. Every structure has that same count, which stay whole on the slab but are arranged anew, and its energy is taken against the layer alone, as its own search arranged it, which needn't be the lowest way. What is added can squeeze the spectators into the rest of a small cell, which can cost more than on a wide face at this coverage. Only a metal atom that is added, bare or in a complex, may bond to spectators, and not if one of its ligands is their like. Any other bond to one counts as another species, and so as another step. Whether such a layer would form, or last at a process's temperature, isn't tested here.", "the_layer_alone_in_rev-vdW-DF2": {"copies_by_their_bonds": {"C to 1 Rh (×5)": 3}}, "known_errors": ["Against 9 binding energies of H, O and small molecules on Ru, Rh and Ir, derived from measurements, the mean absolute error was 0.33 eV (29% of the mean size) in rev-vdW-DF2, 0.49 (43%) in r²SCAN+rVV10, 0.33 (29%) in optB88-vdW and 0.29 (25%) in RPBE. In rev-vdW-DF2, all of them were too strong. RPBE's error is mostly that of NH₃ and two alkanes, which it binds too weakly or not at all. In rev-vdW-DF2, 7 differences between them of over 0.2 eV (0.61 on average) were 25% off, and 100% had the right sign. So rev-vdW-DF2 missed our pass mark (0.2 eV and 25%, with differences under 50% off and 85% right in sign). Trends between faces are barely tested. No measured case had a halogen, a precursor or a large ligand, or was on Mo or a compound.", "That check is of clean faces. Among spectators only two values were checked, water's binding among O on Ru and CO's barrier to burning among O on Rh (with 0.44 of a layer, against the measured 0.5), and the mean absolute error was 0.18 eV (20% of the mean size) in rev-vdW-DF2, 0.33 (37%) in r²SCAN+rVV10, 0.18 (21%) in optB88-vdW and 0.27 (30%) in RPBE. These are too few for a pass.", "A lower arrangement may exist. A fragment that is no step's reactant has seldom had such a start.", "Of 161 random states and tops on covered faces, a search twice as long from another seed found one lower by over 0.1 eV for 29 (18%), by 1.12 eV at most, and only a higher one for 25. It found one for 1 of the 2 that had none.", "In 14 random cases with no spin in the narrower cells, VASP's r²SCAN+rVV10 gave the saddles' heights over their two ends within 0.008 eV of this program's on average (1.0% of their mean size), and 0.04 eV at worst."], "search": "The learned potential PET-MAD relaxed 73 starts, and then 32 changes to the lowest. Another learned potential relaxed the lowest again. DFT relaxed 4 of the proposed structures.", "reaction": "N2(g) → N2*", "its_energy_eV": {"covered": {"rev-vdW-DF2": -0.65, "r²SCAN+rVV10": -0.75, "optB88-vdW": -0.67, "RPBE": -0.16, "range": "0.59 eV, 106% of their mean size (0.10 eV without RPBE)", "signs": "agree"}, "clean": {"rev-vdW-DF2": -0.64, "r²SCAN+rVV10": -0.76, "optB88-vdW": -0.63, "RPBE": -0.21}}, "rise_from_the_clean_face_eV": {"rev-vdW-DF2": -0.01, "r²SCAN+rVV10": 0.01, "optB88-vdW": -0.04, "RPBE": 0.05, "range": "0.09 eV, of values near zero (0.05 eV without RPBE)", "signs": "differ, but only by RPBE's"}, "in_rev-vdW-DF2": {"bonded": "N to 1 Rh", "bonded_on_the_clean_face": "N to 1 Rh", "bonds_to_the_slab_Å": {"N2–Rh(s)": [1.9]}, "own_bonds_Å": {"N1–N2": 1.12}, "bader_charge_e": -0.27, "bader_charges_e": {"N1": -0.03, "N2": -0.25}, "work_function_eV": {"the_layer_alone": 3.85, "with_it": 4.0}, "wavenumbers_cm-1": "69 86 345 352 363 2098", "to_the_nearest_spectators_Å": ["N2–H(l) 2.68", "N1–H(l) 3.09", "N1–C(l) 3.88"], "structure_Å": "N1 0.00 0.00 2.99; N2 0.09 -0.01 1.87; Rh(s) 0.22 -0.01 -0.02; H(l) 2.69 -0.23 2.49; H(l) -2.91 -0.97 2.62; C(l) -2.26 3.15 2.78"}, "notes": ["Some of the clean face's values are from a cell of another width."], "run_times": ["a search for a fragment's layers with the learned potential PET-MAD (191 atoms): 3,828 s on 16 vCPUs (AMD EPYC).", "anneals by molecular dynamics, and relaxations with a learned potential, and not DFT (139 atoms): 109 s on one shared H100.", "relaxations with a learned potential, and not DFT, 2 runs (139 to 141 atoms): 2 to 3 s each on one shared H100.", "rev-vdW-DF2 relaxation of a slab in our DFT code, 9 runs (139 to 141 atoms): 204 to 1,067 s each on 16 vCPUs (AMD EPYC, Intel Xeon).", "a run of our DFT code that needed more memory (139 atoms): 1,418 s on 16 vCPUs (AMD EPYC).", "rev-vdW-DF2 single point on a slab in our DFT code, with a search for lower electronic states (139 atoms): 635 s on 32 vCPUs (AMD EPYC).", "a search for a fragment's poses with the learned potential PET-MAD (102 atoms): 152 s on 16 vCPUs (AMD EPYC).", "a search for a fragment's poses among spectators with the learned potential PET-MAD (141 atoms): 529 s on 16 vCPUs (Intel Xeon).", "rev-vdW-DF2 single point on a slab in our DFT code, with a search for lower electronic states, 3 runs (139 to 141 atoms): 92 to 1,865 s each on 16 vCPUs (AMD EPYC, Intel Xeon).", "r²SCAN+rVV10 single point on a slab in our DFT code, with a search for lower electronic states, 2 runs (139 to 141 atoms): 536 to 1,041 s each on 16 vCPUs (Intel Xeon).", "optB88-vdW single point on a slab in our DFT code, with a search for lower electronic states, 2 runs (139 to 141 atoms): 167 to 456 s each on 16 vCPUs (Intel Xeon).", "RPBE single point on a slab in our DFT code, with a search for lower electronic states, 2 runs (139 to 141 atoms): 91 to 117 s each on 16 vCPUs (AMD EPYC).", "rev-vdW-DF2 force constants of an adsorbate by finite differences in our DFT code (141 atoms): 951 s on 16 vCPUs (Intel Xeon)."]}